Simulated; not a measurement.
{"formula": "Mg3Mn2Si4O14", "space_group": "C2/c", "property": "Bader charges", "method": {"name": "r²SCAN+U (U = 1.7 eV on Mn), with Bader's analysis of the density", "program": "our DFT code", "known_error": "In our tests on over 100 crystals, our DFT code's and VASP's mean charges of an element differed by 0.01 e in the median, and by about 0.3 e at most, in perchlorates, where our DFT code's match a calculation with all the electrons."}, "notes": ["Sites are numbered by element in the order of the structure's list, and are given only where an element's atoms differ by 0.05 e or more.", "A Bader charge is not an oxidation state: in a salt it's usually smaller, and in an alloy it also counts how the atoms share the space.", "Our own script averages the atoms' charges, and gives any maximum of the density on a bond between two like atoms of a non-metal or metalloid to those atoms.", "The remaining notes are on the crystal's structure and ground state.", "In our tests on oxides, the gap in r²SCAN with a U missed measured ones by 0.5 eV on average, and was about as often too wide as too narrow.", "r²SCAN+U can choose the wrong magnetic order, or give one to a crystal that really has none."], "caution": "The crystal's structure or ground state is in some doubt; see the notes after the results.", "structure": {"cell": {"a": 16.898, "b": 7.555, "c": 9.869, "beta": 124.35}, "sites": [["Mg", "4e", 0, 0.3918, 0.25], ["Mg", "8f", 0.1667, 0.0942, 0.3855], ["Mn", "4a", 0, 0, 0], ["Mn", "4e", 0, 0.7881, 0.25], ["Si", "8f", 0.1182, 0.3683, 0.1045], ["Si", "8f", 0.1847, 0.2638, 0.7032], ["O", "8f", 0.0467, 0.4102, 0.9107], ["O", "8f", 0.0707, 0.0409, 0.912], ["O", "8f", 0.0709, 0.2445, 0.1773], ["O", "8f", 0.1119, 0.1151, 0.6932], ["O", "8f", 0.1514, 0.4582, 0.7244], ["O", "8f", 0.1989, 0.2781, 0.5563], ["O", "8f", 0.2135, 0.2839, 0.1268]], "relaxed_in": "r²SCAN+U (U = 1.7 eV on Mn)", "starting_structure": "a calculated one from the Materials Project"}, "values": {"mean_charges_e": {"Mg": 1.78, "Mn": 1.84, "Si": 3.33, "O": -1.59}, "charges_of_unlike_sites_e": {"O1": -1.58, "O2": -1.25, "O3": -1.68, "O4": -1.57, "O5": -1.7, "O6": -1.69, "O7": -1.7}, "mean_basin_volumes_Å3": {"Mg": 5.6, "Mn": 8.3, "Si": 2.7, "O": 15.4}}, "ground_state": {"method": "r²SCAN+U", "program": "our DFT code", "energy_above_hull_meV_per_atom": 76, "magnetic_order": "ferromagnetic", "kind_of_order_is_decided_in_this_method": false}, "notes_on_the_results": {"notes": ["The remaining notes are on the crystal's structure and ground state.", "The magnetic order is undecided, since the lowest states are too close to rank with confidence.", "The gap depends on the order: in r²SCAN+U and on the same k-points, another state, with opposed spins and no net moment, has a gap that is 0.05 eV wider."]}, "run_times": {"this_property": ["Our DFT code, r²SCAN+U single point with Bader charges (46 atoms, 128 k-points, spin-polarised): 2.4 min on 16 vCPUs (AMD EPYC)."]}}